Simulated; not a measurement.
{"formula": "Ni2RhIr", "space_group": "Cm", "property": "magnetic ground state among collinear orders", "method": {"name": "r²SCAN", "program": "dft", "known_error": "On metals of V to Ni other than oxides and halides in our tests, it told rightly whether a magnet has a net moment or is an antiferromagnet in 82 of 96, made strong magnets' net moments 14% too large on average, and gave moments to 13 of 22 that have no magnetic order. Its competing phases and elements may have used any of our builds. Put on one zero, their energies agreed within 0.13 meV per atom in nine of ten, but about one magnetic run in fifty ended in another state."}, "notes": ["The moments are spins alone, and a site's is that within a sphere whose radius is about 0.4 of its atom's shortest bond.", "A label such as Ni1 counts that element's sites, in the structure's order.", "The values with spin–orbit coupling rest on a further run, with no atom moved and the spins started along c. All the others leave it out.", "Moments that are too large can reverse the polarisation's sign, as they do in iron.", "In our tests r²SCAN made most magnetic metals' net moments too large, a few by over half. A weak moment can be several times too large, and even a large one may not be real."], "caution": "Some of these results are doubtful; see the notes after them.", "structure": {"cell": {"a": 8.652, "b": 2.644, "c": 4.41, "beta": 100.78}, "sites": [["Ni", "2a", 0, 0, 0], ["Ni", "2a", 0.2527, 0, 0.7629], ["Rh", "2a", 0.5003, 0, 0.5046], ["Ir", "2a", 0.7493, 0, 0.2548]], "relaxed_in": "r²SCAN", "starting_structure": "a calculated one from the Alexandria database"}, "values": {"magnetic_order": "ferromagnetic", "kind_of_order_is_decided_in_this_method": false, "net_moment_μB_per_formula_unit": 1.64, "magnetisation_T": 0.38, "site_moments_μB": {"Ni1": 0.72, "Ni2": 0.5, "Rh": 0.3, "Ir": 0.22}, "spin_polarisation_at_fermi_level_percent": -5, "with_spin_orbit": {"sizes_of_spin_moments_μB": {"Ni": {"from": 0.49, "to": 0.69}, "Rh": 0.3, "Ir": 0.21}, "net_spin_moment_μB_per_formula_unit": 1.59}, "without_it_on_the_same_k_points": {"sizes_of_spin_moments_μB": {"Ni": {"from": 0.5, "to": 0.72}, "Rh": 0.3, "Ir": 0.22}, "net_spin_moment_μB_per_formula_unit": 1.63}, "list_of_orders": [{"order": "parallel spins", "energy_meV_per_magnetic_atom": 0}, {"order": "spins opposed in none of the Ni1–Ni2 pairs at 2.56 Å, all of the Ni1–Rh pairs at 2.59 Å, none of the Ni1–Ni2 pairs at 2.59 Å and none of the Ni2–Rh pairs at 2.62 Å (0.2 μB on Rh)", "energy_meV_per_magnetic_atom": 1.1}, {"order": "spins opposed in none of the Ni1–Ni2 pairs at 2.56 Å and all at 2.59 Å (0.5 μB on Ni and no moment on Rh)", "energy_meV_per_magnetic_atom": 4.0}]}, "ground_state": {"method": "r²SCAN", "program": "dft", "energy_above_hull_meV_per_atom": 42}, "notes_on_the_results": {"notes": ["By their coarse meshes of k-points, the list's energies can be several meV off.", "The polarisation is averaged over about 0.1 eV, and is negative since it favours the minority spin.", "The magnetic order is undecided, since the lowest states are too close to rank with confidence. One of them has opposed spins and no net moment, and the values are for another. DFT often gives a metal weak moments that the real one lacks, so this one's may not be real.", "This is the lowest state found from 25 collinear starts. The list's distances and energies, per Ni, are from rougher runs with fewer k-points, on the structure relaxed from parallel spins. With the two compared states relaxed and with the full k-points, the best other state lies 0.1 meV per Ni higher. The list leaves out further states, from +4.6 up."]}}